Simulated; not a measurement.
{"formula": "YAgGa2Al", "space_group": "I-4m2", "property": "Bader charges", "method": {"name": "r²SCAN, with Bader's analysis of the density", "program": "our DFT code", "known_error": "In our tests on over 100 crystals, our DFT code's and VASP's mean charges of an element differed by 0.01 e in the median, and by about 0.3 e at most, in perchlorates, where our DFT code's match a calculation with all the electrons."}, "notes": ["A Bader charge is not an oxidation state: in a salt it's usually smaller, and in an alloy it also counts how the atoms share the space.", "Our own script averages the atoms' charges, and gives any maximum of the density on a bond between two like atoms of a non-metal or metalloid to those atoms.", "Electrons between the atoms, as in an electride, count as an atom's unless the density has a maximum there."], "values": {"mean_charges_e": {"Y": 1.66, "Ag": -0.76, "Ga": -1.08, "Al": 1.26}, "mean_basin_volumes_Å3": {"Y": 16.9, "Ag": 21.7, "Ga": 22.5, "Al": 11.2}}, "structure": {"cell": {"a": 4.135, "c": 11.076}, "sites": [["Y", "2a", 0, 0, 0], ["Ag", "2c", 0, 0.5, 0.25], ["Ga", "4e", 0, 0, 0.3917], ["Al", "2d", 0, 0.5, 0.75]], "relaxed_in": "r²SCAN", "starting_structure": "a calculated one from the Alexandria database"}, "ground_state": {"method": "r²SCAN", "program": "our DFT code", "energy_above_hull_meV_per_atom": 0, "magnetic_order": "none"}, "run_times": {"this_property": ["Our DFT code, r²SCAN single point with Bader charges (5 atoms, 864 k-points): 18 s on 4 vCPUs (AMD EPYC)."]}}